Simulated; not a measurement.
{"formula": "WMoTe2Se2", "space_group": "P3m1", "property": "Bader charges", "method": {"name": "r²SCAN+rVV10, with Bader's analysis of the density", "program": "our DFT code", "known_error": "In our tests on over 100 crystals, our DFT code's and VASP's mean charges of an element differed by 0.01 e in the median, and by about 0.3 e at most, in perchlorates, where our DFT code's match a calculation with all the electrons."}, "notes": ["Sites are numbered by element in the order of the structure's list, and are given only where an element's atoms differ by 0.05 e or more.", "A Bader charge is not an oxidation state: in a salt it's usually smaller, and in an alloy it also counts how the atoms share the space.", "Our own script averages the atoms' charges, and gives any maximum of the density on a bond between two like atoms of a non-metal or metalloid to those atoms.", "The values leave out spin–orbit coupling.", "The remaining notes are on the crystal's structure and ground state.", "The ground state's two gaps alone don't show whether spin–orbit coupling has inverted the bands.", "With spin–orbit coupling a gap in r²SCAN+rVV10 is usually too narrow, unless the bands are inverted, so it needn't be nearer the real one than the gap without."], "caution": "The crystal's structure or ground state is in some doubt; see the notes after the results.", "structure": {"cell": {"a": 3.415, "c": 27.367}, "sites": [["W", "1a", 0, 0, 0], ["W", "1a", 0, 0, 0.4855], ["Mo", "1b", "1/3", "2/3", 0.2361], ["Mo", "1b", "1/3", "2/3", 0.7497], ["Te", "1a", 0, 0, 0.6823], ["Te", "1a", 0, 0, 0.817], ["Te", "1b", "1/3", "2/3", 0.4179], ["Te", "1b", "1/3", "2/3", 0.5531], ["Se", "1a", 0, 0, 0.1769], ["Se", "1a", 0, 0, 0.2954], ["Se", "1b", "1/3", "2/3", 0.0594], ["Se", "1b", "1/3", "2/3", 0.9406]], "relaxed_in": "r²SCAN+rVV10", "starting_structure": "a calculated one from the Alexandria database"}, "values": {"mean_charges_e": {"W": 0.95, "Mo": 0.87, "Te": -0.32, "Se": -0.58}, "charges_of_unlike_sites_e": {"W1": 1.21, "W2": 0.69, "Mo1": 1.1, "Mo2": 0.63, "Se1": -0.55, "Se2": -0.56, "Se3": -0.6, "Se4": -0.61}, "mean_basin_volumes_Å3": {"W": 15.5, "Mo": 15.0, "Te": 28.6, "Se": 25.2}}, "ground_state": {"method": "r²SCAN+rVV10", "program": "our DFT code", "energy_above_hull_meV_per_atom": 53, "magnetic_order": "none"}, "notes_on_the_results": {"notes": ["The remaining notes are on the crystal's structure and ground state.", "Another structure of this formula, one from the Materials Project in space group P-3m1, lies 19 meV per atom below the crystal.", "In r²SCAN+rVV10, a gap as narrow as this crystal's is often half the real one, or less."]}, "run_times": {"this_property": ["Our DFT code, r²SCAN+rVV10 single point with Bader charges (12 atoms, 144 k-points): 52 s on 4 vCPUs (AMD EPYC)."]}}